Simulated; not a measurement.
{"formula": "In2AsP", "space_group": "P-4m2", "property": "point defect", "of": {"defect": "P vacancy"}, "method": {"name": "r²SCAN+rVV10 supercell at one k-point, searched from several starting structures in PBEsol, corrected for its size, and set against HSE06's band edges", "program": "VASP 6.6.1, with our DFT code for the band edges and the permittivity, and pydefect 0.10.1 for the correction", "known_error": "Seven anion vacancies' levels were 0.6 eV from measured ones on average; formation energies were 0.5 eV off for Schottky and Frenkel pairs, nearly all in halides, and a like calculation of neutral oxygen vacancies was 0.8 eV off."}, "notes": ["Charges from +3 to −3 were calculated, in a supercell of 48 atoms whose images lie 11.2 Å apart. There, at one mean-value k-point, away from Γ, VASP relaxed 20 defect structures with PBEsol, and then, with r²SCAN+rVV10, the best at each charge that the defect held. A relaxation stops, often at its first step in the second functional, once it is predicted to gain under 4 meV more in the first or 8 meV in the second, and that gain is counted. One that runs out of steps may have up to 50 meV left. The size correction (after Kumagai and Oba) uses a static permittivity of 13.9 to 14.0 by axis."], "caution": "Some of these results are doubtful; see the notes after them.", "values": {"host_band_gap_eV": 0.88, "stable_charges": [1, -1], "further_charges_may_be_stable": true, "transition_levels": [{"charges": "+1/-1", "above_valence_band_eV": 0.71, "below_conduction_band_eV": 0.18}], "formation_energy_with_fermi_level_at_valence_band_top_eV": {"+3": 1.37, "+2": 1.54, "+1": 1.3, "0": 2.1, "-1": 2.71, "-2": 4.12}, "formation_energy_with_fermi_level_in_mid_gap_eV": 1.74, "growth_for_these_energies": {"favours_the_defect": "most", "chemical_potentials_from_elements_at_0_K_eV": {"P": -0.7}, "in_equilibrium_with": ["elemental In", "solid InAs from the Materials Project"]}, "opposite_growth": {"chemical_potentials_from_elements_at_0_K_eV": {"P": 0.0}, "in_equilibrium_with": ["elemental P"], "adds_to_formation_energy_eV": 0.7}, "capture_of_a_carrier": {"charge_before": -1, "captures": "hole", "zero_phonon_line_eV": 0.62, "relaxation_energy_eV": 0.19, "mean_phonon_energy_meV": 13, "huang_rhys_factor": 14.2, "classical_barrier_to_nonradiative_capture_eV": 0.24, "emission_peak_if_radiative_eV": 0.43, "emission_width_at_300_K_eV": 0.24}}, "structure": {"cell": {"a": 4.231, "c": 5.98}, "sites": [["In", "2g", 0, 0.5, 0.2578], ["As", "1a", 0, 0, 0], ["P", "1c", 0.5, 0.5, 0.5]], "relaxed_in": "r²SCAN+rVV10", "starting_structure": "a calculated one from the Materials Project"}, "ground_state": {"method": "r²SCAN+rVV10", "program": "our DFT code", "energy_above_hull_meV_per_atom": 5, "magnetic_order": "none"}, "notes_on_the_results": {"notes": ["Aligned by the mean electrostatic potential, HSE06's valence-band top lies 0.18 eV below r²SCAN+rVV10's, and its conduction-band bottom 0.14 eV above r²SCAN+rVV10's, whose gap is 0.56 eV with the supercell's settings. Unless it is said below, a deep level stays put while those edges move, so its depth changes by that edge's shift.", "The level (+1/−1) takes more than one electron at once, but there the charge 0 lies 0.09 eV higher, so near that a negative U isn't shown.", "At a charge of +1, its 4 nearest In (at first 2.56 Å away) move by up to 0.5 Å outwards and 0.5 Å inwards. At a charge of −1, its 4 nearest In (at first 2.56 Å away) move about 0.35 Å inwards.", "At a charge of +3 it or the atoms near it can rearrange, but the best such structure that was found misses being stable by 0.07 eV where it comes nearest: its 4 nearest In (at first 2.56 Å away) move about 0.55 Å outwards.", "These energies put the crystal 5 meV per atom above its competing phases of other formulas, which is within the functional's error, so it is taken as level with them, which narrows the chemical potentials' range or fixes them.", "At a charge of −1 the defect can capture a hole from the valence-band top, which frees 0.62 eV. The atoms then move, by 4.1 amu^½ Å in mass-weighted distance, and give 0.19 eV to phonons, so the emission peaks at 0.43 eV. Of that relaxation, 0.03 eV is the correction for the cell's size, mostly for the ions' polarisation beyond it. The motion and its forces are only those within the cell. By the forces that set off that motion, the phonons' mean energy is 13 meV, and so the Huang–Rhys factor is 14. That makes the band 0.12 eV wide at half its height in the cold, and 0.24 eV at 300 K. The two states' parabolas cross 0.24 eV up, which is the classical barrier to capture without light. Any error in HSE06's gap passes into these energies. This capture is at the level (0/−1), 0.62 eV above the valence-band top and 0.26 eV below the conduction-band bottom. That isn't among the levels above, since the state at a charge of 0 misses being stable by 0.09 eV where it comes nearest. In that state, with one unpaired electron and 36% of the atoms' spin on two In and one As, its 4 nearest In (at first 2.56 Å away) move about 0.3 Å inwards. Stiff modes rule the phonons' mean energy, so the Huang–Rhys factor is a lower bound. In our tests in GaN, this method's emission peaks were 0.15 to 0.9 eV too low.", "With the Fermi level at the valence-band top, the formation energy is 5.55 eV at a charge of −3. By these runs that charge is never stable, and in a larger cell the defect may not keep it.", "Another form of this crystal is 3 meV per atom lower, so this one may be unstable to a distortion that this supercell can't hold.", "The remaining notes are on the crystal's structure and ground state.", "At its size, the gap in r²SCAN+rVV10 is typically 20 to 40% too narrow, by our tests, and can be under half the real one."]}, "run_times": {"this_property": ["Our DFT code, r²SCAN single point, 2 runs (4 atoms): 4 s (96 k-points) and 6 s (392 k-points) on 4 vCPUs (AMD EPYC).", "Our DFT code, r²SCAN single point with band energies, 3 runs (4 atoms): from 6 s (216 k-points, bands at 3 k-points) to 10 s (216 k-points, bands at 123 k-points) on 4 vCPUs (AMD EPYC), summing to 22 s.", "Our DFT code, HSE06 single point (4 atoms, 245 k-points): 21 s on 16 vCPUs (AMD EPYC).", "Our DFT code, r²SCAN DFPT Γ-point phonons, permittivity and Born charges with their ground state (4 atoms, 392 k-points, further k-points of its own for the field's response): 32 s on 16 vCPUs (AMD EPYC).", "pydefect, finite-size charge corrections, 24 runs: 1 to 3 s each on 4 vCPUs (AMD EPYC), summing to 48 s.", "Its runs, timed or not, include those on the perfect crystal, and any on an element, but not those behind its hull of competing phases."]}}